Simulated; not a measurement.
{"formula": "TiPt", "space_group": "Pm-3m", "property": "surface energy and work function", "of": {"face": "(3 1 0)", "termination": "TiPt, with TiPt at 1.00 Å beneath it as cut"}, "method": {"name": "r²SCAN on a slab", "program": "dft", "known_error": "In our r²SCAN tests, work functions were 0.2 eV too low on average and up to 0.7 (37 faces of 16 crystals), and five elements' mean surface energies within 21% of measurement; compounds' are untested."}, "notes": ["The surface stress is rough: in our test on one face of a metal, it went from 0.8 to 1.9 N/m with the mesh and the thickness.", "The cut breaks 38.0 Ti–Pt (2.74 Å), 12.7 Pt–Pt (3.16 Å) and 12.7 Ti–Ti (3.16 Å) bonds per nm², for the two new faces together.", "The slab is bare and stoichiometric. A learned potential (PET-OMat) chose its cut and starting positions, from which r²SCAN relaxed it, with its middle held. A reconstruction may have been missed, and no other thickness was tried.", "The values leave out spin–orbit coupling.", "The remaining notes are on the crystal's structure and ground state.", "A real form can lie above another if it is made at high pressure or temperature. DFT can also misrank two forms, as r²SCAN puts rutile above anatase, and hcp Co above bcc."], "caution": "Some of these results are doubtful; see the notes after them.", "values": {"surface_energy_J_per_m2": 1.66, "work_function_eV": 4.06, "tensile_surface_stress_averaged_over_directions_N_per_m": 1.2, "outer_atoms_move_out_from_slab_middle_A": {"Ti": -0.42, "Pt": 0.04}}, "structure": {"cell": {"a": 3.161}, "sites": [["Ti", "1a", 0, 0, 0], ["Pt", "1b", 0.5, 0.5, 0.5]], "relaxed_in": "r²SCAN", "starting_structure": "a calculated one from the Materials Project", "slab": {"atoms": 30, "thickness_A": 15.0, "surface_cell": {"a": 3.16, "b": 10.0, "gamma": 90.0}}}, "ground_state": {"method": "r²SCAN", "program": "dft", "energy_above_hull_meV_per_atom": 172, "magnetic_order": "none"}, "notes_on_the_results": {"notes": ["Relaxed in a learned potential, the crystal itself gains a little by distorting, which may have lowered this surface energy by up to 0.15 J/m².", "The remaining notes are on the crystal's structure and ground state.", "The crystal lies 172 meV per atom above another structure of this formula, one built by analogy in space group P2_1/m."]}, "run_times": {"this_property": ["The learned potential PET-OMat, first guess at the structure, which DFT may not use (2 atoms): 9 s on 4 vCPUs (Intel Xeon).", "The learned potential PET-OMat, screening and relaxations of candidate slabs, 3 runs (at most 112 atoms): from 48 s (1 face) to 1.7 min (7 faces) on 16 vCPUs (AMD EPYC), summing to 3.3 min.", "r²SCAN relaxation in a fixed cell, 2 runs (cell with vacuum): 13 s (20 atoms, 81 k-points, 5 steps) and 42 s (30 atoms, 48 k-points, 7 steps) on 16 vCPUs (AMD EPYC).", "r²SCAN single point, 2 runs (cell with vacuum): 13 s (20 atoms, 169 k-points) and 39 s (30 atoms, 108 k-points) on 16 vCPUs (AMD EPYC).", "r²SCAN single point, 2 runs: 9 s (4 atoms, 3,549 k-points) and 19 s (2 atoms, 7,020 k-points) on 4 vCPUs (AMD EPYC).", "Together these used 84 vCPU-minutes.", "These runs were for 2 cuts of its faces together."]}}